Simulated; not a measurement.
{"formula": "K5MnCl8", "space_group": "Cmmm", "property": "effective masses", "method": {"name": "r²SCAN+U+rVV10 without spin–orbit coupling or phonons, as the bare bands' conductivity masses, averaged over each edge's carriers at 300 K", "program": "The DFT code and BoltzTraP2 26.3.1"}, "notes": ["A carrier's mass is the harmonic mean over directions.", "The distance to the next band is the least at one k-point, among the states within 0.1 eV of the edge.", "A density-of-states mass is that of one band with both spins which would hold as many carriers.", "The moments are held in their order, which a real crystal may have lost at 300 K. Another order, even of nearly the same energy, can halve or double a heavy mass.", "Values are capped at 50 mₑ. A heavier mass is only rough, and the interpolation's noise can make it far too light.", "These masses can depend strongly on the U, and with the same U two codes differed by a quarter in one of our tests. Real carriers in such a crystal may hop as small polarons, which are left out.", "Coordinates of k are in the reciprocal axes of the conventional cell.", "The remaining notes are on the crystal's structure and ground state.", "In our tests on five chlorides and bromides, the gap in r²SCAN with a U was up to 1.5 eV too narrow.", "r²SCAN+U+rVV10 can choose the wrong magnetic order, or give one to a crystal that really has none."], "caution": "Some of these results are doubtful; see the notes after them.", "values": {"electron_mass_mₑ": 32, "electron_masses_by_direction_mₑ": {"along a": 18, "along c": 27, "along b": "over 50"}, "electron_density_of_states_mass_mₑ": 9.5, "effective_density_of_conduction_states_at_300_K_per_cm3": 7.3e+20, "conduction_bottom_at": "zone-boundary point k = (0.5, 0.5, 0.5)", "distance_to_the_next_conduction_band_of_its_spin_eV": 4.12, "distance_to_the_conduction_bottom_of_the_other_spin_eV": 2.65, "hole_mass_mₑ": 48, "hole_masses_by_direction_mₑ": {"along b": 25, "along a": "over 50", "along c": "over 50"}, "hole_density_of_states_mass_mₑ": 9.7, "effective_density_of_valence_states_at_300_K_per_cm3": 7.6e+20, "valence_top_at": "zone-boundary point k = (0, 0, 0.5)", "distance_to_the_next_valence_band_of_its_spin_eV": 0.56, "distance_to_the_valence_top_of_the_other_spin_eV": 0.61}, "structure": {"cell": {"a": 8.676, "b": 12.358, "c": 8.627}, "sites": [["K", "2a", 0, 0, 0], ["K", "8m", 0.25, 0.25, 0.2537], ["Mn", "2d", 0, 0, 0.5], ["Cl", "4i", 0, 0.246, 0], ["Cl", "4j", 0, 0.2125, 0.5], ["Cl", "8o", 0.191, 0, 0.3097]], "relaxed_in": "r²SCAN+U+rVV10 (U = 1.7 eV on Mn)", "starting_structure": "a calculated one, made by putting other elements into a structure from the Materials Project or the Crystallography Open Database and relaxing it with the learned potential PET-OMat"}, "ground_state": {"method": "r²SCAN+U+rVV10", "program": "dft", "energy_above_hull_meV_per_atom": 50, "magnetic_order": "ferromagnetic", "kind_of_order_is_decided_in_this_method": false}, "notes_on_the_results": {"notes": ["Electrons, whose edge lies at the zone-boundary point k = (0.5, 0.5, 0.5): 17.9 mₑ along a, 26.9 along c and 2400 along b, with a harmonic mean of 32.1. Their density-of-states mass, that of one band with both spins which would hold as many carriers as all their valleys do, is 9.50 mₑ. At the edge's own wavevector, the next band of its spin lies 5.67 eV higher. Among the states within 0.1 eV of the edge, that vertical distance falls to about 4.12 eV. The other spin's edge lies about 2.65 eV higher.", "Holes, whose edge lies at the zone-boundary point k = (0, 0, 0.5): 25.0 mₑ along b, 53 along a and 250 along c, with a harmonic mean of 47.6. Their density-of-states mass, that of one band with both spins which would hold as many carriers as all their valleys do, is 9.69 mₑ. At the edge's own wavevector, the next band of its spin lies 0.67 eV lower. Among the states within 0.1 eV of the edge, that vertical distance falls to about 0.56 eV. The other spin's edge lies about 0.61 eV lower.", "The gap of these bands, 0.90 eV, is well under HSE06's, 2.01, but HSE06 can overstate the gaps of such compounds, so either may be the nearer.", "The remaining notes are on the crystal's structure and ground state.", "The magnetic order is undecided, since the lowest states are too close to rank with confidence. The spins lie 7.5 Å or more apart and hardly couple, so they would be paramagnetic at all but the lowest temperatures."], "on_the_method": {"known_error": "We have no test on magnets or on bands as narrow as its electrons' and holes', whose masses depend strongly on the functional and the U, and whose real carriers often hop as small polarons."}}, "run_times": {"this_property": ["r²SCAN+U+rVV10 single point with band energies, 5 runs (14 atoms, 90 k-points, spin-polarised): from 7 s (bands at 1 k-point) to 87 s (bands at 320 k-points) on 16 vCPUs, summing to 2.7 min.", "BoltzTraP2, band interpolation and Boltzmann transport (14 atoms, 2 bands, 54 irreducible k-points): 2 s on 4 vCPUs (AMD EPYC).", "Together these used 44 vCPU-minutes."]}}